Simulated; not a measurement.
{"formula": "LaNiIrO6", "space_group": "P312", "property": "infrared spectrum", "method": {"name": "r²SCAN+U (U = 2.4 eV on Ni), from the harmonic vibrations at Γ and the Born charges, with those charges from Berry phases, and with the electronic permittivity in HSE06", "program": "dft", "known_error": "In our tests of r²SCAN on 200 measured infrared and Raman lines of 41 crystals, half of the frequencies were within 1.6% and nine in ten within 7%, soft ones worst, but no intensity was compared with a measurement; none of those tests was on a magnet."}, "notes": ["In our tests HSE06's electronic permittivity was 5% below the measured one in MnO, and 7 to 25% below PBEsol+U's in four oxides.", "By symmetry, the optical modes are 3A1, seen in Raman spectra alone; 5A2, seen in infrared spectra alone; and 8E, seen in both Raman and infrared spectra.", "Only a few kinds of bond are examined in naming a mode's motion, so it may also stretch others.", "The magnetic order has less symmetry than the atoms, and the modes are averaged over its domains, so any splitting that it causes is left out.", "The lines are at their harmonic, transverse frequencies. Stability away from Γ wasn't calculated. Intensities are areas, averaged over directions and for a mole of the formula as it's written. A relative one has the largest as 100, and is null where symmetry forbids the line. Brackets give the direction of the field that is absorbed. Only the main shares of the kinetic energy are given.", "The values leave out spin–orbit coupling.", "The remaining notes are on the crystal's structure and ground state.", "With spin–orbit coupling a gap in r²SCAN+U is usually too narrow, so it needn't be nearer the real one than the gap without.", "The magnetic orders were compared without spin–orbit coupling, which is strong on Ir, and can change which is lowest.", "r²SCAN+U can choose the wrong magnetic order, or give one to a crystal that really has none."], "caution": "Some of these results are doubtful; see the notes after them.", "structure": {"cell": {"a": 5.102, "c": 5.193}, "sites": [["La", "1a", 0, 0, 0], ["Ni", "1d", "1/3", "2/3", 0.5], ["Ir", "1f", "2/3", "1/3", 0.5], ["O", "6l", 0.3718, 0.0044, 0.7056]], "relaxed_in": "r²SCAN+U (U = 2.4 eV on Ni)", "starting_structure": "a calculated one from the Alexandria database"}, "values": {"infrared_active_lines": 13, "strongest_line_cm-1": 468, "its_intensity_km_per_mol": 4704, "total_intensity_km_per_mol": 10061, "highest_polar_longitudinal_frequency_cm-1": 699, "lines": [{"frequency_cm-1": 108, "symmetry": "E (⊥ c)", "relative_intensity": 9, "raman_active": true, "kinetic_energy": "La 69%"}, {"frequency_cm-1": 115, "symmetry": "A2 (∥ c)", "relative_intensity": 7, "raman_active": false, "kinetic_energy": "La 57%, O 33%"}, {"frequency_cm-1": 198, "symmetry": "A2 (∥ c)", "relative_intensity": 1, "raman_active": false, "kinetic_energy": "Ni 48%, Ir 39%"}, {"frequency_cm-1": 225, "symmetry": "E (⊥ c)", "relative_intensity": 0, "raman_active": true, "kinetic_energy": "O 93%"}, {"frequency_cm-1": 247, "symmetry": "A2 (∥ c)", "relative_intensity": 6, "raman_active": false, "kinetic_energy": "O 74%"}, {"frequency_cm-1": 277, "symmetry": "E (⊥ c)", "relative_intensity": 12, "raman_active": true, "kinetic_energy": "O 84%, Ir 15%"}, {"frequency_cm-1": 313, "symmetry": "E (⊥ c)", "relative_intensity": 0, "raman_active": true, "kinetic_energy": "Ni 57%, O 23%, Ir 20%"}, {"frequency_cm-1": 324, "symmetry": "A1", "relative_intensity": null, "raman_active": true, "kinetic_energy": "O 100%"}, {"frequency_cm-1": 405, "symmetry": "E (⊥ c)", "relative_intensity": 0, "raman_active": true, "kinetic_energy": "O 94%", "motion": "stretches Ni–O"}, {"frequency_cm-1": 468, "symmetry": "E (⊥ c)", "relative_intensity": 100, "raman_active": true, "kinetic_energy": "O 79%, Ni 15%", "motion": "stretches Ni–O"}, {"frequency_cm-1": 486, "symmetry": "A2 (∥ c)", "relative_intensity": 8, "raman_active": false, "kinetic_energy": "O 75%, Ni 24%", "motion": "stretches Ni–O"}, {"frequency_cm-1": 506, "symmetry": "A1", "relative_intensity": null, "raman_active": true, "kinetic_energy": "O 100%", "motion": "stretches Ni–O"}, {"frequency_cm-1": 566, "symmetry": "E (⊥ c)", "relative_intensity": 13, "raman_active": true, "kinetic_energy": "O 99%", "motion": "stretches Ir–O"}, {"frequency_cm-1": 577, "symmetry": "A2 (∥ c)", "relative_intensity": 29, "raman_active": false, "kinetic_energy": "O 87%", "motion": "stretches Ir–O"}, {"frequency_cm-1": 606, "symmetry": "E (⊥ c)", "relative_intensity": 28, "raman_active": true, "kinetic_energy": "O 95%", "motion": "stretches Ir–O"}, {"frequency_cm-1": 735, "symmetry": "A1", "relative_intensity": null, "raman_active": true, "kinetic_energy": "O 100%", "motion": "stretches Ir–O"}]}, "ground_state": {"method": "r²SCAN+U", "program": "dft", "energy_above_hull_meV_per_atom": 42, "magnetic_order": "antiferromagnetic", "kind_of_order_is_decided_in_this_method": false}, "notes_on_the_results": {"notes": ["The Born charges, as means over directions and each element's atoms, are 5.18 for La, 2.75 for Ni, 6.65 for Ir and −2.43 for O. A line's dipole needn't follow from the mean Born charges, since their principal values run from 4.40 to 6.73 for La, from 0.76 to 3.75 for Ni, from 4.39 to 7.78 for Ir and from −4.04 to −0.92 for O.", "In this method a strain lowers the structure's energy, so it is mechanically unstable, and these values are for it undistorted.", "The remaining notes are on the crystal's structure and ground state.", "The magnetic order is undecided, since the states that were compared may fill their orbitals differently.", "In its magnetic order, a distortion strains the crystal by up to 1.6% and shifts atoms by up to 0.06 Å, which is averaged out in the structure that is given.", "The crystal has moments on Ir, which has no U, and in our tests on such compounds the gap in r²SCAN+U was typically a third of HSE06's."]}, "run_times": {"this_property": ["r²SCAN+U finite-difference Γ-point phonons with their ground state (18 atoms, 168 k-points, spin-polarised): 12 min on 16 vCPUs (AMD EPYC).", "r²SCAN+U single point with Berry-phase polarisation, 28 runs (18 atoms, 280 k-points, spin-polarised): 37 s to 3.1 min each on 16 vCPUs, summing to 38 min.", "HSE06 single point (18 atoms, 36 k-points, spin-polarised): 7.0 min on 16 vCPUs (AMD EPYC).", "HSE06 DFPT permittivity and Born charges with their ground state (18 atoms, 36 k-points, further k-points of its own for the field's response, spin-polarised): 4.7 min on 32 vCPUs (AMD EPYC).", "Together these used 18 vCPU-hours."]}}